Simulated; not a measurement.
{"formula": "C12H18N4O", "space_group": "P-1", "property": "orbital make-up of the electronic states", "method": {"name": "r²SCAN+rVV10, with Löwdin's projections of the states", "program": "our DFT code", "known_error": "In our tests on 61 crystals, our DFT code and VASP agreed within 0.05 eV on a centre and 1 point on a share nine times in ten, but another choice of orbitals often changes a share by 10 to 60% of itself, and typically moves a centre by 0.1 eV, or by 0.3 for an early metal's d and 0.7 for a metal's p."}, "notes": ["Our DFT code projects the states on free atoms' orbitals, made orthogonal by Löwdin's method, and our own script averages over energy, so counts and shares are approximate.", "A shell's centre is the mean energy of the middle 80% of its filled states, over all its element's atoms, and its marks are the means around their 10% and 90% points. Its count includes its share of the bonds, so a formally empty shell has one too.", "What a shell has below the lowest energy that is counted, as in the 2s bands of N, O and F, is left out, so its count can be short.", "Energies are from the valence-band top, and states are counted down to −12 eV. A shell may have gaps between its marks, so its centre is a mean and needn't be a level. Weight in a distant band can pull a mark far out, and the centre too.", "The shares of the highest filled and the lowest empty state are means over any states that are degenerate with them. Those within 0.3 eV can differ, since a flatter band nearby can outweigh that state.", "The rest of the states lies in shells that aren't named, such as most elements' outer s, or in no orbital, as between the atoms.", "The remaining notes are on the crystal's structure and ground state.", "In a crystal of molecules, the gap in r²SCAN+rVV10 was typically 35 to 45% narrower than by G₀W₀ in our tests."], "structure": {"cell": {"a": 7.309, "b": 8.593, "c": 10.692, "alpha": 99.48, "beta": 104.81, "gamma": 112.24}, "sites": [["C", "2i", 0.0182, 0.1681, 0.3622], ["C", "2i", 0.0915, 0.3151, 0.4923], ["C", "2i", 0.1706, 0.6417, 0.8764], ["C", "2i", 0.1809, 0.9055, 0.8845], ["C", "2i", 0.1939, 0.4875, 0.9104], ["C", "2i", 0.2131, 0.0907, 0.9184], ["C", "2i", 0.2434, 0.8111, 0.9641], ["C", "2i", 0.3386, 0.954, 0.332], ["C", "2i", 0.3531, 0.2123, 0.311], ["C", "2i", 0.3723, 0.7938, 0.332], ["C", "2i", 0.3998, 0.3839, 0.2824], ["C", "2i", 0.4554, 0.1067, 0.3022], ["H", "2i", 0.0416, 0.657, 0.5041], ["H", "2i", 0.0437, 0.1814, 0.6195], ["H", "2i", 0.0663, 0.1002, 0.9133], ["H", "2i", 0.0982, 0.9514, 0.6291], ["H", "2i", 0.0704, 0.4144, 0.9472], ["H", "2i", 0.1837, 0.398, 0.8211], ["H", "2i", 0.2161, 0.4359, 0.4923], ["H", "2i", 0.2736, 0.158, 0.8488], ["H", "2i", 0.2619, 0.7048, 0.3691], ["H", "2i", 0.2751, 0.3727, 0.1941], ["H", "2i", 0.3267, 0.1609, 0.0206], ["H", "2i", 0.3325, 0.861, 0.0709], ["H", "2i", 0.3452, 0.5295, 0.9901], ["H", "2i", 0.345, 0.7212, 0.2295], ["H", "2i", 0.4148, 0.485, 0.3663], ["H", "2i", 0.405, 0.8621, 0.7246], ["H", "2i", 0.4516, 0.569, 0.7361], ["H", "2i", 0.4667, 0.1741, 0.6065], ["O", "2i", 0.169, 0.2627, 0.6038], ["N", "2i", 0.069, 0.6304, 0.75], ["N", "2i", 0.0768, 0.7923, 0.757], ["N", "2i", 0.175, 0.9653, 0.3586], ["N", "2i", 0.1858, 0.123, 0.3462]], "relaxed_in": "r²SCAN+rVV10", "starting_structure": "a measured one from the Crystallography Open Database"}, "values": {"filled_shells": {"C 2p": {"electrons_per_atom": 2.8, "centre_eV": -4.54, "lower_mark_eV": -8.0, "upper_mark_eV": -0.8}, "H 1s": {"electrons_per_atom": 0.6, "centre_eV": -4.8, "lower_mark_eV": -8.4, "upper_mark_eV": -2.4}, "O 2p": {"electrons_per_atom": 4.7, "centre_eV": -3.16, "lower_mark_eV": -7.5, "upper_mark_eV": -0.6}, "N 2p": {"electrons_per_atom": 3.2, "centre_eV": -4.19, "lower_mark_eV": -9.4, "upper_mark_eV": -0.3}}, "shares_within_0.3_eV_of_the_valence_band_top_percent": {"C 2p": 53, "N 2p": 37, "H 1s": 7, "O 2p": 3, "the rest": 1}, "shares_within_0.3_eV_of_the_conduction_band_bottom_percent": {"C 2p": 44, "N 2p": 39, "H 1s": 10, "the rest": 8}, "shares_of_the_highest_filled_state_percent": {"C 2p": 46, "N 2p": 38, "O 2p": 7, "H 1s": 7, "the rest": 1}, "shares_of_the_lowest_empty_state_percent": {"N 2p": 41, "C 2p": 41, "H 1s": 11, "the rest": 7}}, "ground_state": {"method": "r²SCAN+rVV10", "program": "our DFT code", "energy_above_hull_meV_per_atom": 176, "magnetic_order": "none"}, "run_times": {"this_property": ["Our DFT code, r²SCAN+rVV10 single point with density of states (70 atoms, 48 k-points, 432-point k-mesh for the density of states): 7.3 min on 16 vCPUs (Intel Xeon)."]}}